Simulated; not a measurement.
{"series": "Monolayers with NO on the site of an anion", "what_changes": "the host", "about": "These values are gathered from the members' own records, and the series may have further members that aren't given here. A pair of members is compared in the methods that have both. The methods disagree on it if two put it in opposite orders, each by more than any stated margin, and it's otherwise too close to tell if one is within that margin. Signs are counted likewise. A percentage is null where the mean size is within the margin. Agreement between methods doesn't show that they're right.", "quantities": [{"quantity": "the neutral defect's formation energy, with every element from its own phase, in eV", "methods_and_checks": ["Plane-wave DFT, of single defects or pairs in free-standing monolayers, in cells of 72 to 252 sites at Γ, with no spin–orbit coupling. Each charge's lowest shape and spin was searched for, and charged cells are corrected to a lone defect. HSE06, r²SCAN+rVV10 and rev-vdW-DF2 are relaxed on their own lattices. The screened hybrid, whose exact exchange follows the sheet's screening, is a single point on HSE06's structure. X_Y is X on a site of Y, v a vacancy, ad an adatom and i an interstitial. The levels missed their lab check, by about 15% of the gap against 12 that were measured on substrates, and ordered those no better than chance. HSE06's type of doping was right in 24 of 26 cases. No formation energy was checked against a measurement."], "members": [{"member": "NO_S in MoS₂", "note": "At −1 the NO has parted, so that level joins two forms.", "HSE06": 1.79, "r²SCAN+rVV10": 1.27, "rev-vdW-DF2": 1.15}, {"member": "NO_Se in WSe₂", "note": "At the charge 0, r²SCAN+rVV10 has another shape or spin than HSE06, and rev-vdW-DF2 starts from that. In that shape the group has parted.", "HSE06": 1.54, "r²SCAN+rVV10": 0.87, "rev-vdW-DF2": 0.64}, {"member": "NO_Se in MoSe₂", "note": "At the charge 0 the same atoms were 0.3 eV lower as another defect, in HSE06, which isn't counted.", "HSE06": 1.58, "r²SCAN+rVV10": 0.99, "rev-vdW-DF2": 0.79}, {"member": "NO_Te in MoTe₂", "note": "At the charge 0, r²SCAN+rVV10 has another shape or spin than HSE06, and rev-vdW-DF2 starts from that. In that shape the group has parted.", "HSE06": 0.84, "r²SCAN+rVV10": 0.12, "rev-vdW-DF2": -0.14}, {"member": "NO_Se in InSe", "HSE06": 1.71, "r²SCAN+rVV10": 1.0, "rev-vdW-DF2": 1.02}, {"member": "NO_S in HfS₂", "HSE06": -0.39, "r²SCAN+rVV10": -0.87, "rev-vdW-DF2": -0.99}, {"member": "NO_S in ZrS₂", "note": "At the charge 0 the same atoms were 0.1 eV lower as another defect, in HSE06, which isn't counted.", "HSE06": -0.45, "r²SCAN+rVV10": -0.89, "rev-vdW-DF2": -1.02}, {"member": "NO_Se in HfSe₂", "note": "A carrier spreads over the cell, so this value depends on the cell's size. In r²SCAN+rVV10 it moves by +0.30 eV from Γ to the zone's boundary.", "HSE06": -1.28, "r²SCAN+rVV10": -2.03, "rev-vdW-DF2": -2.47}, {"member": "NO_Se in PtSe₂", "note": "The defect overlaps its images, so this value depends on the cell's size. In r²SCAN+rVV10 it moves by +0.16 eV from Γ to the zone's boundary.", "HSE06": 1.96, "r²SCAN+rVV10": 1.31, "rev-vdW-DF2": 1.17}, {"member": "NO_S in PtS₂", "HSE06": 1.95, "r²SCAN+rVV10": 1.39, "rev-vdW-DF2": 1.32}, {"member": "NO_S in SnS₂", "HSE06": 1.14, "r²SCAN+rVV10": 0.58, "rev-vdW-DF2": 0.46}, {"member": "NO_Se in SnSe₂", "note": "At the charge 0, r²SCAN+rVV10 has another shape or spin than HSE06, and rev-vdW-DF2 starts from that. In that shape the group has parted.", "HSE06": 1.31, "r²SCAN+rVV10": 0.6, "rev-vdW-DF2": 0.42}, {"member": "NO_Se in GaSe", "HSE06": 0.36, "r²SCAN+rVV10": -0.33, "rev-vdW-DF2": -0.27}, {"member": "NO_S in GaS", "HSE06": 0.29, "r²SCAN+rVV10": -0.31, "rev-vdW-DF2": -0.19}], "agreement": {"margin": 0.1, "all methods": {"on_each_member's_sign": {"agree": 11, "disagree": 3}, "on_each_pair's_order": {"agree": 82, "disagree": 0, "too_close_to_tell": 9}}, "r²SCAN+rVV10 against HSE06": {"on_each_member's_sign": {"agree": 12, "disagree": 2}, "on_each_pair's_order": {"agree": 83, "disagree": 0, "too_close_to_tell": 8}, "mean_difference": -0.618, "mean_absolute_difference_as_percent_of_the_mean_size": 52.1, "mean_absolute_difference_in_changes_between_members_as_percent_of_their_mean_size": 9.7}, "rev-vdW-DF2 against HSE06": {"on_each_member's_sign": {"agree": 11, "disagree": 3}, "on_each_pair's_order": {"agree": 83, "disagree": 0, "too_close_to_tell": 8}, "mean_difference": -0.747, "mean_absolute_difference_as_percent_of_the_mean_size": 63.1, "mean_absolute_difference_in_changes_between_members_as_percent_of_their_mean_size": 18.3}}}, {"quantity": "the (+1/0) level, in eV above the middle of each method's own gap", "methods_and_checks": ["Plane-wave DFT, of single defects or pairs in free-standing monolayers, in cells of 72 to 252 sites at Γ, with no spin–orbit coupling. Each charge's lowest shape and spin was searched for, and charged cells are corrected to a lone defect. HSE06, r²SCAN+rVV10 and rev-vdW-DF2 are relaxed on their own lattices. The screened hybrid, whose exact exchange follows the sheet's screening, is a single point on HSE06's structure. X_Y is X on a site of Y, v a vacancy, ad an adatom and i an interstitial. The levels missed their lab check, by about 15% of the gap against 12 that were measured on substrates, and ordered those no better than chance. HSE06's type of doping was right in 24 of 26 cases. No formation energy was checked against a measurement."], "members": [{"member": "NO_S in MoS₂", "note": "HSE06's gap is 2.22 eV. At the charge +1, r²SCAN+rVV10 has another shape or spin than HSE06, and rev-vdW-DF2 starts from that. In that shape the group has parted. At the charge +1 the same atoms were 0.3 eV lower as another defect, in r²SCAN+rVV10's rough search, which isn't counted. At −1 the NO has parted, so that level joins two forms.", "HSE06": -1.14, "screened hybrid": -1.17, "r²SCAN+rVV10": -1.04, "rev-vdW-DF2": -1.06}, {"member": "NO_Se in WSe₂", "note": "HSE06's gap is 2.08 eV. At the charge 0, r²SCAN+rVV10 has another shape or spin than HSE06, and rev-vdW-DF2 starts from that. In that shape the group has parted.", "HSE06": -0.95, "screened hybrid": -0.97, "r²SCAN+rVV10": -0.98, "rev-vdW-DF2": -0.97}, {"member": "NO_Se in MoSe₂", "note": "HSE06's gap is 1.98 eV. At the charge +1 the same atoms were 0.2 eV lower as another defect, in r²SCAN+rVV10's rough search, which isn't counted. At the charge 0 the same atoms were 0.3 eV lower as another defect, in HSE06, which isn't counted.", "HSE06": -0.85, "screened hybrid": -0.88, "r²SCAN+rVV10": -0.8, "rev-vdW-DF2": -0.78}, {"member": "NO_Te in MoTe₂", "note": "HSE06's gap is 1.57 eV. At the charge +1, r²SCAN+rVV10 has another shape or spin than HSE06, and rev-vdW-DF2 starts from that. In that shape the group has parted. At the charge 0, r²SCAN+rVV10 has another shape or spin than HSE06, and rev-vdW-DF2 starts from that. In that shape the group has parted.", "HSE06": -0.67, "screened hybrid": -0.6, "r²SCAN+rVV10": -0.54, "rev-vdW-DF2": -0.43}, {"member": "NO_Se in InSe", "note": "HSE06's gap is 2.27 eV.", "HSE06": -0.48, "screened hybrid": -0.57, "r²SCAN+rVV10": -0.48, "rev-vdW-DF2": -0.31}, {"member": "NO_S in HfS₂", "note": "No such level was found in or near the gap."}, {"member": "NO_S in ZrS₂", "note": "HSE06's gap is 2.05 eV. In HSE06 and the screened hybrid the perfect sheet's own level for trapped holes is deeper than this one or within 0.2 eV of it, so in this step the defect holds them little better, if at all. At the charge +1 the same atoms were 0.6 eV lower as another defect, in r²SCAN+rVV10's rough search, which isn't counted. At the charge 0 the same atoms were 0.1 eV lower as another defect, in HSE06, which isn't counted. In HSE06 the charge +1 is never the lowest (negative U).", "HSE06": -1.15, "screened hybrid": -1.32, "r²SCAN+rVV10": -1.31, "rev-vdW-DF2": -1.21}, {"member": "NO_Se in HfSe₂", "note": "No such level was found in or near the gap."}, {"member": "NO_Se in PtSe₂", "note": "HSE06's gap is 1.98 eV.", "HSE06": -0.79, "screened hybrid": -0.85, "r²SCAN+rVV10": -0.86, "rev-vdW-DF2": -0.67}, {"member": "NO_S in PtS₂", "note": "HSE06's gap is 2.69 eV.", "HSE06": -0.83, "screened hybrid": -0.92, "r²SCAN+rVV10": -0.89, "rev-vdW-DF2": -0.71}, {"member": "NO_S in SnS₂", "note": "HSE06's gap is 2.52 eV. In HSE06 at the charge 0 the group has parted, so this level includes breaking its bond. At the charge +1, r²SCAN+rVV10 has another shape or spin than HSE06, and rev-vdW-DF2 starts from that. In that shape the group has parted. At the charge +1 the same atoms were 0.4 eV lower as another defect, in HSE06, which isn't counted.", "HSE06": -0.53, "screened hybrid": -0.71, "r²SCAN+rVV10": -0.77, "rev-vdW-DF2": -0.61}, {"member": "NO_Se in SnSe₂", "note": "HSE06's gap is 1.52 eV. In HSE06 at the charge +1 the group has parted, so this level includes breaking its bond. At the charge 0, r²SCAN+rVV10 has another shape or spin than HSE06, and rev-vdW-DF2 starts from that. In that shape the group has parted. At the charge +1 the same atoms were 0.3 eV lower as another defect, in r²SCAN+rVV10's rough search, which isn't counted.", "HSE06": -0.09, "screened hybrid": -0.14, "r²SCAN+rVV10": -0.38, "rev-vdW-DF2": -0.23}, {"member": "NO_Se in GaSe", "note": "HSE06's gap is 2.85 eV. In HSE06 and the screened hybrid the perfect sheet's own level for trapped holes is deeper than this one or within 0.2 eV of it, so in this step the defect holds them little better, if at all.", "HSE06": -1.58, "screened hybrid": -1.61, "r²SCAN+rVV10": -1.54, "rev-vdW-DF2": -1.14}, {"member": "NO_S in GaS", "note": "HSE06's gap is 3.24 eV.", "HSE06": -1.0, "screened hybrid": -1.18, "r²SCAN+rVV10": -1.42, "rev-vdW-DF2": -1.27}], "agreement": {"margin": 0.1, "all methods": {"on_each_member's_sign": {"agree": 11, "disagree": 0, "too_close_to_tell": 1}, "on_each_pair's_order": {"agree": 46, "disagree": 4, "too_close_to_tell": 16}}, "screened hybrid against HSE06": {"on_each_member's_sign": {"agree": 11, "disagree": 0, "too_close_to_tell": 1}, "on_each_pair's_order": {"agree": 55, "disagree": 1, "too_close_to_tell": 10}, "mean_difference": -0.0717, "mean_absolute_difference_as_percent_of_the_mean_size": 9.9, "mean_absolute_difference_in_changes_between_members_as_percent_of_their_mean_size": 19.6}, "r²SCAN+rVV10 against HSE06": {"on_each_member's_sign": {"agree": 11, "disagree": 0, "too_close_to_tell": 1}, "on_each_pair's_order": {"agree": 50, "disagree": 3, "too_close_to_tell": 13}, "mean_difference": -0.0792, "mean_absolute_difference_as_percent_of_the_mean_size": 15.8, "mean_absolute_difference_in_changes_between_members_as_percent_of_their_mean_size": 44.5}, "rev-vdW-DF2 against HSE06": {"on_each_member's_sign": {"agree": 11, "disagree": 0, "too_close_to_tell": 1}, "on_each_pair's_order": {"agree": 49, "disagree": 3, "too_close_to_tell": 14}, "mean_difference": 0.0558, "mean_absolute_difference_as_percent_of_the_mean_size": 18.0, "mean_absolute_difference_in_changes_between_members_as_percent_of_their_mean_size": 49.6}}}, {"quantity": "the (0/-1) level, in eV above the middle of each method's own gap", "methods_and_checks": ["Plane-wave DFT, of single defects or pairs in free-standing monolayers, in cells of 72 to 252 sites at Γ, with no spin–orbit coupling. Each charge's lowest shape and spin was searched for, and charged cells are corrected to a lone defect. HSE06, r²SCAN+rVV10 and rev-vdW-DF2 are relaxed on their own lattices. The screened hybrid, whose exact exchange follows the sheet's screening, is a single point on HSE06's structure. X_Y is X on a site of Y, v a vacancy, ad an adatom and i an interstitial. The levels missed their lab check, by about 15% of the gap against 12 that were measured on substrates, and ordered those no better than chance. HSE06's type of doping was right in 24 of 26 cases. No formation energy was checked against a measurement."], "members": [{"member": "NO_S in MoS₂", "note": "HSE06's gap is 2.22 eV. In HSE06 at the charge -1 the group has parted, so this level includes breaking its bond. At −1 the NO has parted, so that level joins two forms.", "HSE06": 0.13, "screened hybrid": 0.09, "r²SCAN+rVV10": 0.09, "rev-vdW-DF2": 0.11}, {"member": "NO_Se in WSe₂", "note": "HSE06's gap is 2.08 eV. At the charge 0, r²SCAN+rVV10 has another shape or spin than HSE06, and rev-vdW-DF2 starts from that. In that shape the group has parted.", "HSE06": 0.12, "screened hybrid": 0.09, "r²SCAN+rVV10": 0.14, "rev-vdW-DF2": 0.08}, {"member": "NO_Se in MoSe₂", "note": "HSE06's gap is 1.98 eV. At the charge 0 the same atoms were 0.3 eV lower as another defect, in HSE06, which isn't counted.", "HSE06": 0.18, "screened hybrid": 0.13, "r²SCAN+rVV10": 0.12, "rev-vdW-DF2": 0.02}, {"member": "NO_Te in MoTe₂", "note": "HSE06's gap is 1.57 eV. At the charge 0, r²SCAN+rVV10 has another shape or spin than HSE06, and rev-vdW-DF2 starts from that. In that shape the group has parted. At the charge -1, r²SCAN+rVV10 has another shape or spin than HSE06, and rev-vdW-DF2 starts from that. In that shape the group has parted.", "HSE06": 0.16, "screened hybrid": 0.24, "r²SCAN+rVV10": 0.16, "rev-vdW-DF2": 0.16}, {"member": "NO_Se in InSe", "note": "HSE06's gap is 2.27 eV.", "HSE06": -0.01, "screened hybrid": 0.02, "r²SCAN+rVV10": -0.09, "rev-vdW-DF2": 0.05}, {"member": "NO_S in HfS₂", "note": "HSE06's gap is 2.18 eV.", "HSE06": -0.48, "screened hybrid": -0.5, "r²SCAN+rVV10": -0.5, "rev-vdW-DF2": -0.57}, {"member": "NO_S in ZrS₂", "note": "HSE06's gap is 2.05 eV. At the charge 0 the same atoms were 0.1 eV lower as another defect, in HSE06, which isn't counted.", "HSE06": -0.5, "screened hybrid": -0.49, "r²SCAN+rVV10": -0.49, "rev-vdW-DF2": -0.56}, {"member": "NO_Se in HfSe₂", "note": "HSE06's gap is 1.36 eV. A carrier spreads over the cell, so this is a shallow, band-like level whose depth is mostly set by the cell's size, above all in the screened hybrid. In r²SCAN+rVV10 it moves by -0.18 eV from Γ to the zone's boundary.", "HSE06": -0.51, "screened hybrid": -0.53, "r²SCAN+rVV10": -0.34, "rev-vdW-DF2": -0.15}, {"member": "NO_Se in PtSe₂", "note": "HSE06's gap is 1.98 eV. The defect overlaps its images, so this value depends on the cell's size. In r²SCAN+rVV10 it moves by +0.13 eV from Γ to the zone's boundary.", "HSE06": 0.68, "screened hybrid": 0.63, "r²SCAN+rVV10": 0.53, "rev-vdW-DF2": 0.42}, {"member": "NO_S in PtS₂", "note": "HSE06's gap is 2.69 eV.", "HSE06": 0.71, "screened hybrid": 0.61, "r²SCAN+rVV10": 0.5, "rev-vdW-DF2": 0.33}, {"member": "NO_S in SnS₂", "note": "HSE06's gap is 2.52 eV.", "HSE06": 0.5, "screened hybrid": 0.52, "r²SCAN+rVV10": 0.44, "rev-vdW-DF2": 0.38}, {"member": "NO_Se in SnSe₂", "note": "HSE06's gap is 1.52 eV. In HSE06 at the charge -1 the group has parted, so this level includes breaking its bond. At the charge 0, r²SCAN+rVV10 has another shape or spin than HSE06, and rev-vdW-DF2 starts from that. In that shape the group has parted.", "HSE06": 0.43, "screened hybrid": 0.34, "r²SCAN+rVV10": 0.42, "rev-vdW-DF2": 0.33}, {"member": "NO_Se in GaSe", "note": "HSE06's gap is 2.85 eV.", "HSE06": -0.52, "screened hybrid": -0.51, "r²SCAN+rVV10": -0.52, "rev-vdW-DF2": -0.24}, {"member": "NO_S in GaS", "note": "HSE06's gap is 3.24 eV.", "HSE06": -0.46, "screened hybrid": -0.45, "r²SCAN+rVV10": -0.46, "rev-vdW-DF2": -0.38}], "agreement": {"margin": 0.1, "all methods": {"on_each_member's_sign": {"agree": 10, "disagree": 0, "too_close_to_tell": 4}, "on_each_pair's_order": {"agree": 65, "disagree": 0, "too_close_to_tell": 26}}, "screened hybrid against HSE06": {"on_each_member's_sign": {"agree": 11, "disagree": 0, "too_close_to_tell": 3}, "on_each_pair's_order": {"agree": 69, "disagree": 0, "too_close_to_tell": 22}, "mean_difference": -0.0171, "mean_absolute_difference_as_percent_of_the_mean_size": 10.4, "mean_absolute_difference_in_changes_between_members_as_percent_of_their_mean_size": 10.5}, "r²SCAN+rVV10 against HSE06": {"on_each_member's_sign": {"agree": 12, "disagree": 0, "too_close_to_tell": 2}, "on_each_pair's_order": {"agree": 70, "disagree": 0, "too_close_to_tell": 21}, "mean_difference": -0.0307, "mean_absolute_difference_as_percent_of_the_mean_size": 15.4, "mean_absolute_difference_in_changes_between_members_as_percent_of_their_mean_size": 17.6}, "rev-vdW-DF2 against HSE06": {"on_each_member's_sign": {"agree": 11, "disagree": 0, "too_close_to_tell": 3}, "on_each_pair's_order": {"agree": 66, "disagree": 0, "too_close_to_tell": 25}, "mean_difference": -0.0321, "mean_absolute_difference_as_percent_of_the_mean_size": 37.3, "mean_absolute_difference_in_changes_between_members_as_percent_of_their_mean_size": 40.9}}}]}